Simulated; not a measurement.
{"fragment": "CH2NH2", "formula": "CH4N", "face": "RuAl(110)", "about": "Part of a network of reactions for the thermal atomic layer deposition of RuAl on itself. The slab was cut from the crystal at rev-vdW-DF2's lattice (a = 2.993 Å), and is 6.3 Å thick, with its lowest 50% of atoms held and Al and Ru outermost. In rev-vdW-DF2 its surface energy is 42% above that of the lowest face that was tried, (100), at chemical potentials midway between those of the film's equilibria with its two neighbouring solids. In rev-vdW-DF2's tests of this slab with Cl, CO and an adatom, a finer k-mesh than the energies' moved an energy of adsorption by up to 0.007 eV (0.4%), a wider cell (where the site was the same) by 0.01 eV (0.6%), and more held layers by 0.05 eV (2.7%), where the percentages are of those energies' mean size. The clean slab has no moment in rev-vdW-DF2, but r²SCAN+rVV10 has a magnetic state that is 1 meV an atom lower, which isn't used.", "method": "Plane-wave PAW DFT. rev-vdW-DF2 made the structures and vibrations, from starts that learned potentials proposed, and r²SCAN+rVV10, optB88-vdW and RPBE are single points on those structures. optB88-vdW is close kin to rev-vdW-DF2, so their agreement shows little, and RPBE has no dispersion, so it binds large fragments too weakly. A star marks what is adsorbed. Each fragment is alone in its cell on a clean face, where a film that grows is crowded and rough. Energies are electronic, with no zero-point energy unless they say so. The slab is Al32Ru32, with its lowest 32 atoms held, in a cell of 1.01 nm² by 22.5 Å, with a dipole correction. Its k-mesh is 2×2 shifted for structures and 3×3 for energies, which are extrapolated from a Gaussian smearing of 0.2 eV. Each energy had a search for lower electronic states. rev-vdW-DF2's also tested for a magnet, and the other methods have spin only where it found one. Free molecules and solids were relaxed in rev-vdW-DF2 too, in cells and meshes of their own, and each method has one cutoff for them and the slab. Atoms count as bonded within 1.22 times the sum of their covalent radii plus 0.1 Å, and hollows of different stacking aren't told apart. Wavenumbers are with the slab held still, so by the reduced mass the stretch of a bond to one of its atoms is too low, by up to about half where that atom is much the lighter.", "search": "The learned potential PET-MAD relaxed 40 starts, which were made by docking it at random sites. It then tried 16 changes to the lowest. Another learned potential relaxed 96 more starts. DFT relaxed 5 of the proposed structures.", "known_errors": ["Against 9 binding energies of H, O and small molecules on Ru, Rh and Ir, derived from measurements, the mean absolute error was 0.33 eV (29% of the mean size) in rev-vdW-DF2, 0.49 (43%) in r²SCAN+rVV10, 0.33 (29%) in optB88-vdW and 0.29 (25%) in RPBE. In rev-vdW-DF2, all of them were too strong. RPBE's error is mostly that of NH₃ and two alkanes, which it binds too weakly or not at all. In rev-vdW-DF2, 7 differences between them of over 0.2 eV (0.61 on average) were 25% off, and 100% had the right sign. So rev-vdW-DF2 missed our pass mark (0.2 eV and 25%, with differences under 50% off and 85% right in sign). Trends between faces are barely tested. No measured case had a halogen, a precursor or a large ligand, or was on Mo or a compound.", "A random 75 early fragments were searched again, about three times as hard and from another seed. In rev-vdW-DF2 that found a state over 0.1 eV lower (3% of a mean formation energy) in 6 of them, by at most 0.8 eV. The larger ones among them had had about 50 to 65 starts on PET-MAD, where later ones have 112."], "formation_energy_eV": {"reaction": "CH4(g) + NH3(g) → CH2NH2* + 1.5 H2(g)", "rev-vdW-DF2": 0.28, "r²SCAN+rVV10": 0.32, "optB88-vdW": 0.31, "RPBE": 1.13, "range": "0.85 eV, 167% of their mean size (0.04 eV without RPBE)", "signs": "agree"}, "in_rev-vdW-DF2": {"bonded": "C to 1 Ru; N to 1 Ru", "bonds_to_the_slab_Å": {"C1–Ru(s)": [2.14], "N4–Ru(s)": [2.18]}, "own_bonds_Å": {"C1–H2": 1.1, "C1–H3": 1.1, "C1–N4": 1.48, "N4–H5": 1.02, "N4–H6": 1.02}, "bader_charge_e": -0.11, "bader_charges_e": {"C1": 0.1, "H2": 0.01, "H3": 0.01, "N4": -0.99, "H5": 0.38, "H6": 0.38}, "work_function_eV": {"clean": 4.91, "with_it": 4.15}, "d_band_centre_of_the_bonded_atoms_when_clean_eV": -0.83, "largest_move_of_a_slab_atom_Å": 0.17, "wavenumbers_cm-1": "91 110 187 374 443 533 560 890 989 1002 1079 1263 1394 1566 2941 3005 3364 3438", "poses_and_their_eV_above_it_on_the_structures_mesh": [["C to 1 Ru; N to 1 Ru", 0.0], ["C to 1 Al and 2 Ru; H to 1 Ru; N to 1 Ru", 0.09], ["C to 1 Ru; N to 1 Ru", 0.12], ["C to 1 Al and 2 Ru; H to 1 Ru; N to 1 Al", 0.23]], "structure_Å": "C1 0.00 0.00 2.11; H2 0.96 -0.19 2.61; H3 -0.51 0.84 2.61; N4 -0.85 -1.21 2.17; H5 -1.74 -1.05 2.64; H6 -0.39 -2.00 2.63; Ru(s) 0.48 0.68 0.14; Ru(s) -1.21 -1.72 0.08"}, "run_times": ["a search for a fragment's poses with the learned potential PET-MAD (70 atoms): 167 s on 16 vCPUs (Intel Xeon).", "relaxations with a learned potential, and not DFT (70 atoms): 6 s on one shared H100.", "rev-vdW-DF2 relaxation of a slab, 6 runs (64 to 70 atoms): 22 to 327 s each on 16 vCPUs (AMD EPYC, Intel Xeon).", "rev-vdW-DF2 single point on a slab, with a search for lower electronic states, 4 runs (64 to 70 atoms): 40 to 566 s each on 16 vCPUs (AMD EPYC, Intel Xeon).", "r²SCAN+rVV10 single point on a slab, with a search for lower electronic states, 2 runs (64 to 70 atoms): 60 to 86 s each on 16 vCPUs (AMD EPYC).", "optB88-vdW single point on a slab, with a search for lower electronic states, 2 runs (64 to 70 atoms): 43 to 61 s each on 16 vCPUs (Intel Xeon).", "RPBE single point on a slab, with a search for lower electronic states, 2 runs (64 to 70 atoms): 22 to 44 s each on 16 vCPUs (Intel Xeon).", "rev-vdW-DF2 force constants of an adsorbate by finite differences in the DFT code (70 atoms): 712 s on 16 vCPUs (AMD EPYC)."]}